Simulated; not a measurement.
{"formula": "YbNiSn", "space_group": "Pnma", "property": "relaxed structure and formation energy", "method": {"name": "r²SCAN", "program": "our DFT code", "known_error": "On alloys and other crystals with few anions or none in our tests, it missed measured formation enthalpies by 0.05 eV per atom and volumes by 1.5% on average. Its competing phases and elements may have used any of our builds. Put on one zero, their energies agreed within 0.13 meV per atom in nine of ten, but about one magnetic run in fifty ended in another state."}, "notes": ["A learned potential took the relaxation's first steps, and DFT finished it. No distortion of lower symmetry was looked for, except any that an order of spins or orbitals brings, so the crystal may be unstable against one.", "The values with spin–orbit coupling rest on a further run, with no atom moved. All the others leave it out. In our tests on six compounds, our DFT code and VASP differed by 0.01 eV per atom on average in the coupling's effect on the formation energy.", "The hull is built from a list of measured and predicted phases of these elements, in the same method. Most of those were relaxed by a learned potential and then loosely by DFT, which in a few left the potential's cell as it was.", "In our tests the cohesive energies of 22 transition metals missed by 0.4 eV per atom on average, and a compound carries its elements' errors in proportion.", "The states at the Fermi level are averaged over about 0.1 eV.", "The formation energy is relative to fcc Yb, ferromagnetic fcc Ni and grey Sn.", "r²SCAN binds trivalent Yb too weakly, by about 0.6 eV for each Yb atom beyond its usual error, and divalent YbCl₂ by 0.4, in our tests against measurement. It also puts Yb's filled 4f levels too high, which narrows the gap of a compound of divalent Yb or closes it. r²SCAN puts grey tin, the reference for Sn, about 0.1 eV per atom too far below white tin, the metal (against the real difference in Mehl et al., arXiv:2010.07168). So a metal's formation energy can be about 0.1 eV too high for each Sn atom, as our fit to measured intermetallics also finds, with a wide scatter. That changes its energy above the hull only where elemental Sn is a competing phase."], "caution": "Some of these results are doubtful; see the notes after them.", "structure": {"cell": {"a": 7.136, "b": 4.458, "c": 7.556}, "sites": [["Yb", "4c", -0.0164, 0.25, 0.1936], ["Ni", "4c", 0.1984, 0.25, 0.591], ["Sn", "4c", 0.3187, 0.25, 0.9158]], "relaxed_in": "r²SCAN", "before_relaxation": {"source": "a measured one from the Crystallography Open Database", "space_group": "Pnma", "cell": {"a": 6.973, "b": 4.414, "c": 7.627}, "sites": [["Yb", "4c", 0, 0.25, 0.2], ["Ni", "4c", 0.199, 0.25, 0.59], ["Sn", "4c", 0.301, 0.25, 0.91]]}}, "values": {"formation_energy_eV_per_atom": -0.591, "energy_above_hull_meV_per_atom": 0, "cohesive_energy_eV_per_atom": 3.9, "band_gap_eV": 0.0, "states_at_fermi_level_per_eV_per_atom": 1.0, "unenhanced_sommerfeld_coefficient_mJ_per_K2_per_mol_of_atoms": 2.36, "density_g_per_cm3": 9.68, "volume_Å3_per_atom": 20.03, "magnetic_order": "none", "formation_energy_with_spin_orbit_eV_per_atom": -0.611, "band_gap_with_spin_orbit_eV": 0.0, "states_at_fermi_level_with_spin_orbit_per_eV_per_atom": 2.05, "dimensions_of_bonding": 3, "is_polar": false, "nearest_neighbours_Å": {"Ni–Sn": 2.6, "Yb–Ni": 2.96}, "neighbours": {"Yb": "6 Ni at 2.96 to 3.37 Å, 6 Sn (2 at 3.13, 2 at 3.18 and 2 at 3.21 Å) and 4 Yb (2 at 3.67 and 2 at 3.69 Å)", "Ni": "4 Sn (3 at 2.60 and 1 at 2.71 Å) and 6 Yb at 2.96 to 3.37 Å", "Sn": "4 Ni (3 at 2.60 and 1 at 2.71 Å) and 6 Yb (2 at 3.13, 2 at 3.18 and 2 at 3.21 Å)"}, "shortest_distances_of_other_pairs_Å": {"Sn–Sn": 3.64, "Ni–Ni": 3.86}, "lowest_mixture_of_other_formulas": [{"formula": "Yb3Ni6Sn5", "space_group": "Immm", "share_of_atoms": 0.504, "formation_energy_eV_per_atom": -0.458, "structure_is_by_analogy": true}, {"formula": "Yb5Sn4", "space_group": "Pnma", "share_of_atoms": 0.345, "formation_energy_eV_per_atom": -0.779, "structure_is_from": "the Materials Project"}, {"formula": "Yb2Ni7", "space_group": "R-3m", "share_of_atoms": 0.151, "formation_energy_eV_per_atom": -0.254, "structure_is_from": "the Materials Project"}], "energy_above_that_mixture_meV_per_atom": -53}, "measured": ["Measured at an unlisted temperature: a = 6.973 Å, b = 4.414 Å and c = 7.627 Å (Rossi et al., Journal of the Less-Common Metals 107, 99, 1985; COD 1522794). The relaxed volume is 2.4% larger. In the measured cell, the relaxed fractional coordinates put every atom within 0.14 Å of its measured place.", "The measured magnetic order of its Yb atoms is ferromagnetic, with canted moments, at low temperature (quoted by Nikiforov et al., arXiv:1204.4903, 2012).", "The measured ordered moment of its Yb atoms is 0.78 μB, at 2.5 K, by neutron diffraction, on a single crystal (Wu et al., arXiv:2305.11542, 2023). In Yb the orbital moment adds to the spin and is the larger, so the measured moment can't be compared with a calculated spin, and any nearness of the two is chance.", "The measured Curie temperature of its Yb atoms is 5.6 K, from the specific heat, on a single crystal (Generalov et al., arXiv:1705.02763, 2017).", "The measured direction of the moments of its Yb atoms is mostly along the 7.6 Å axis, tilted from it by 23°, at 2.5 K, by neutron diffraction, on a single crystal (Wu et al., arXiv:2305.11542, 2023).", "A real order can be non-collinear, or repeat over a longer distance than any of the few arrangements that are calculated.", "An ordered moment that is measured by neutrons includes the orbital part, and in an antiferromagnet is lowered by zero-point fluctuations of the spins, while a calculated one is the spin within a sphere.", "Measured: Sommerfeld coefficient 100 mJ/(K²·mol of atoms).", "Measured: band gap 0 eV (a metal, no gap).", "Measured: volume 19.56 Å³/atom (diffraction)."], "notes_on_the_results": {"notes": ["Learned potentials relaxed some other structures of this formula and put them higher, and DFT didn't calculate them, so one may still be lower. The nearest is in space group P-62m, and is estimated to lie about 50 meV per atom higher.", "The relaxed crystal is itself among the listed phases, one from the Materials Project, and the Materials Project or the COD lists a sample in its space group.", "No lower state came from starting with parallel or opposed spins.", "Spin–orbit coupling's change in the states at the Fermi level is so large that it may come from a sharp peak in the density of states, and is then unreliable."]}, "run_times": {"relaxation_and_ground_state": ["Our DFT code, r²SCAN single point, 7 runs (12 atoms): from 12 s (144 k-points, light settings) to 50 s (144 k-points, spin-polarised, light settings) on 4 vCPUs (AMD EPYC), summing to 4.0 min.", "Our DFT code, r²SCAN single point, 4 runs: from 12 s (12 atoms, 144 k-points, spin-polarised, light settings) to 40 s (24 atoms, 72 k-points, spin-polarised, light settings) on 16 vCPUs (AMD EPYC), summing to 99 s.", "Our DFT code, r²SCAN relaxation (12 atoms, 168 k-points, 5 steps): 14 s on 16 vCPUs (AMD EPYC).", "Our DFT code, r²SCAN single point with band energies (12 atoms, 180 k-points, bands at 190 k-points): 20 s on 16 vCPUs (AMD EPYC).", "Our DFT code, r²SCAN single point with density of states (12 atoms, 108 k-points, 864-point k-mesh for the density of states): 17 s on 16 vCPUs (AMD EPYC).", "Our DFT code, r²SCAN+SOC single point with density of states (12 atoms, 108 k-points, 864-point k-mesh for the density of states): 61 s on 16 vCPUs (AMD EPYC).", "Together these used 72 vCPU-minutes."]}}